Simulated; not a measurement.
{"formula": "Rb2MoBr6", "space_group": "Fm-3m", "property": "effective masses", "method": {"name": "r²SCAN+U+rVV10 without spin–orbit coupling or phonons, as the bare bands' conductivity masses, averaged over each edge's carriers at 300 K", "program": "The DFT code and BoltzTraP2 26.3.1", "known_error": "We have no test on magnets, whose masses depend strongly on the functional and the U."}, "notes": ["The distance to the next band is the least at one k-point, among the states within 0.1 eV of the edge.", "The masses are averaged over magnetic domains.", "A density-of-states mass is that of one band with both spins which would hold as many carriers.", "The moments are held in their order, which a real crystal may have lost at 300 K. Another order, even of nearly the same energy, can halve or double a heavy mass.", "These masses can depend strongly on the U, and with the same U two codes differed by a quarter in one of our tests. Real carriers in such a crystal may hop as small polarons, which are left out.", "The remaining notes are on the crystal's structure and ground state.", "r²SCAN+U+rVV10 can choose the wrong magnetic order, or give one to a crystal that really has none."], "caution": "The crystal's structure or ground state is in some doubt; see the notes after the results.", "structure": {"cell": {"a": 10.456}, "sites": [["Rb", "8c", 0.25, 0.25, 0.25], ["Mo", "4a", 0, 0, 0], ["Br", "24e", 0.2443, 0, 0]], "relaxed_in": "r²SCAN+U+rVV10 (U = 2.7 eV on Mo)", "starting_structure": "a calculated one from the Materials Project"}, "values": {"electron_mass_mₑ": 1.7, "electron_density_of_states_mass_mₑ": 0.95, "effective_density_of_conduction_states_at_300_K_per_cm3": 2.3e+19, "conduction_bottom_at": "Γ", "distance_to_the_next_conduction_band_of_its_spin_eV": 2.66, "distance_to_the_conduction_bottom_of_the_other_spin_eV": 1.4, "hole_mass_mₑ": 2.4, "hole_density_of_states_mass_mₑ": 3.1, "effective_density_of_valence_states_at_300_K_per_cm3": 1.3e+20, "valence_top_at": "X", "distance_to_the_next_valence_band_of_its_spin_eV": 0.07, "distance_to_the_valence_top_of_the_other_spin_eV": 0.1}, "ground_state": {"method": "r²SCAN+U+rVV10", "program": "dft", "energy_above_hull_meV_per_atom": 3, "magnetic_order": "ferromagnetic", "kind_of_order_is_decided_in_this_method": false}, "notes_on_the_results": {"notes": ["The remaining notes are on the crystal's structure and ground state.", "The magnetic order is undecided, since the lowest states are too close to rank with confidence. The spins lie 7.4 Å or more apart and hardly couple, so they would be paramagnetic at all but the lowest temperatures.", "The gap depends on the order: in r²SCAN+U+rVV10 and on the same k-points, another state, with opposed spins and no net moment, has a gap that is 0.25 eV wider.", "The gap in r²SCAN+U+rVV10 may be too narrow, but a U on Mo or W can also open a gap in a crystal that is really a metal."]}, "run_times": {"this_property": ["r²SCAN+U+rVV10 single point with band energies, 5 runs (9 atoms, 128 k-points, spin-polarised): from 10 s (bands at 32 k-points) to 50 s (bands at 320 k-points) on 16 vCPUs, summing to 2.1 min.", "BoltzTraP2, band interpolation and Boltzmann transport (9 atoms, 13 bands, 387 irreducible k-points): 6 s on 4 vCPUs (Intel Xeon).", "Together these used 35 vCPU-minutes."]}}